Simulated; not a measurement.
{"series": "MoF5* + Si* → MoF4* + SiF*, on the clean faces of conductors", "what_changes": "the face", "about": "These values are gathered from the members' own records, and the series may have further members that aren't given here. A pair of members is compared in the methods that have both. The methods disagree on it if two put it in opposite orders, each by more than any stated margin, and it's otherwise too close to tell if one is within that margin. Signs are counted likewise. A percentage is null where the mean size is within the margin. Agreement between methods doesn't show that they're right.", "quantities": [{"quantity": "the reaction's energy, in eV", "methods_and_checks": ["Plane-wave PAW DFT. rev-vdW-DF2 made the structures and vibrations, from starts that learned potentials proposed, and r²SCAN+rVV10, optB88-vdW and RPBE are single points on those structures. optB88-vdW is close kin to rev-vdW-DF2, so their agreement shows little, and RPBE has no dispersion, so it binds large fragments too weakly. A star marks what is adsorbed. Each fragment is alone in its cell on a clean face, where a film that grows is crowded and rough. Energies are electronic, with no zero-point energy unless they say so. Against 9 binding energies of H, O and small molecules on Ru, Rh and Ir, derived from measurements, the mean absolute error was 0.33 eV (29% of the mean size) in rev-vdW-DF2, 0.49 (43%) in r²SCAN+rVV10, 0.33 (29%) in optB88-vdW and 0.29 (25%) in RPBE. In rev-vdW-DF2, all of them were too strong. RPBE's error is mostly that of NH₃ and two alkanes, which it binds too weakly or not at all. In rev-vdW-DF2, 7 differences between them of over 0.2 eV (0.61 on average) were 25% off, and 100% had the right sign. So rev-vdW-DF2 missed our pass mark (0.2 eV and 25%, with differences under 50% off and 85% right in sign). Trends between faces are barely tested. No measured case had a halogen, a precursor or a large ligand, or was on Mo or a compound. In all 26 whole reactions that were checked against tabulated enthalpies (of metal halides, carbonyls and RuO₄), all four methods put the way from the gaseous precursor to the film too far uphill, by a mean 1.6 to 1.9 eV a molecule (47% to 57% of the mean size). Their spread doesn't show this error, and how it's shared among the steps is unknown."], "members": [{"member": "Mo(110)", "rev-vdW-DF2": -0.85, "r²SCAN+rVV10": -0.77, "optB88-vdW": -0.82, "RPBE": -0.89}, {"member": "Mo₃Si(110)", "note": "MoF4* is 0.25 eV higher in rev-vdW-DF2 in the lowest pose found with no bond past the usual limit.", "rev-vdW-DF2": -0.64, "r²SCAN+rVV10": -0.57, "optB88-vdW": -0.69, "RPBE": -0.96}, {"member": "Mo₅Si₃(110)", "rev-vdW-DF2": -0.66, "r²SCAN+rVV10": -0.56, "optB88-vdW": -0.71, "RPBE": -0.8}, {"member": "hexagonal MoSi₂(10-11)", "note": "MoF5* moves an atom of the slab by 1.09 Å, so it doesn't simply lie on the face as that was cut. MoF4* moves an atom of the slab by 0.98 Å, so it doesn't simply lie on the face as that was cut.", "rev-vdW-DF2": -0.69, "r²SCAN+rVV10": -0.42, "optB88-vdW": -0.64, "RPBE": -0.7}, {"member": "tetragonal MoSi₂(110)", "rev-vdW-DF2": -0.74, "r²SCAN+rVV10": -0.8, "optB88-vdW": -0.72, "RPBE": -0.86}, {"member": "tetragonal MoSi₂(112)", "note": "SiF* moves distant atoms of the slab by up to 0.43 Å, so its energy may include a change of the face itself.", "rev-vdW-DF2": -0.33, "r²SCAN+rVV10": -0.37, "optB88-vdW": -0.29, "RPBE": -0.42}], "agreement": {"margin": 0.05, "all methods but RPBE": {"on_each_member's_sign": {"agree": 6, "disagree": 0}, "on_each_pair's_order": {"agree": 7, "disagree": 0, "too_close_to_tell": 8}}, "all methods": {"on_each_member's_sign": {"agree": 6, "disagree": 0}, "on_each_pair's_order": {"agree": 6, "disagree": 2, "too_close_to_tell": 7}}, "r²SCAN+rVV10 against rev-vdW-DF2": {"on_each_member's_sign": {"agree": 6, "disagree": 0}, "on_each_pair's_order": {"agree": 9, "disagree": 0, "too_close_to_tell": 6}, "mean_difference": 0.07, "mean_absolute_difference_as_percent_of_the_mean_size": 15.9, "mean_absolute_difference_in_changes_between_members_as_percent_of_their_mean_size": 71.0}, "optB88-vdW against rev-vdW-DF2": {"on_each_member's_sign": {"agree": 6, "disagree": 0}, "on_each_pair's_order": {"agree": 9, "disagree": 0, "too_close_to_tell": 6}, "mean_difference": 0.00667, "mean_absolute_difference_as_percent_of_the_mean_size": 6.1, "mean_absolute_difference_in_changes_between_members_as_percent_of_their_mean_size": 26.6}, "RPBE against rev-vdW-DF2": {"on_each_member's_sign": {"agree": 6, "disagree": 0}, "on_each_pair's_order": {"agree": 8, "disagree": 2, "too_close_to_tell": 5}, "mean_difference": -0.12, "mean_absolute_difference_as_percent_of_the_mean_size": 18.4, "mean_absolute_difference_in_changes_between_members_as_percent_of_their_mean_size": 64.2}}}, {"quantity": "the barrier, as the rise from the reactants to the highest of them, the top and the products, in eV", "methods_and_checks": ["Plane-wave PAW DFT. rev-vdW-DF2 made the structures and vibrations, from starts that learned potentials proposed, and r²SCAN+rVV10, optB88-vdW and RPBE are single points on those structures. optB88-vdW is close kin to rev-vdW-DF2, so their agreement shows little, and RPBE has no dispersion, so it binds large fragments too weakly. A star marks what is adsorbed. Each fragment is alone in its cell on a clean face, where a film that grows is crowded and rough. Energies are electronic, with no zero-point energy unless they say so. Against 15 barriers of small molecules on Ru, Rh, Ir and NiAl, derived from measurements (three are those of functionals that match molecular beams, one of them RPBE), the mean absolute error was 0.41 eV (46% of the mean size) in rev-vdW-DF2, 0.50 (55%) in r²SCAN+rVV10, 0.35 (39%) in optB88-vdW and 0.16 (18%) in RPBE. On average rev-vdW-DF2 put the 7 from the gas 0.56 eV (77%) too low, the 5 splittings on the surface 0.29 eV (31%) too low and the 3 recombinations 0.28 eV (22%) too high. In rev-vdW-DF2, 29 differences between them of over 0.2 eV (0.87 on average) were 58% off, and 86% had the right sign. So rev-vdW-DF2 missed our pass mark (0.2 eV and 25%, with differences under 50% off and 85% right in sign). RPBE met it. Trends between faces are barely tested. No measured case had a halogen, a precursor or a large ligand, or was on Mo or a silicide. In all 26 whole reactions that were checked against tabulated enthalpies (of metal halides, carbonyls and RuO₄), all four methods put the way from the gaseous precursor to the film too far uphill, by a mean 1.6 to 1.9 eV a molecule (47% to 57% of the mean size). Their spread doesn't show this error, and how it's shared among the steps is unknown."], "members": [{"member": "Mo(110)", "rev-vdW-DF2": 0.74, "r²SCAN+rVV10": 0.83, "optB88-vdW": 0.73, "RPBE": 0.75}, {"member": "Mo₃Si(110)", "note": "On the lowest proposed path DFT couldn't converge this step's saddle, so the barrier is only an estimate, which may be too high or too low. MoF4* is 0.25 eV higher in rev-vdW-DF2 in the lowest pose found with no bond past the usual limit. ", "rev-vdW-DF2": 0.84, "r²SCAN+rVV10": 1.01, "optB88-vdW": 0.69, "RPBE": 0.84}, {"member": "Mo₅Si₃(110)", "r²SCAN+rVV10": 1.54, "optB88-vdW": 1.2, "RPBE": 1.17}, {"member": "hexagonal MoSi₂(10-11)", "note": "Further bonds part past its top. MoF5* moves an atom of the slab by 1.09 Å, so it doesn't simply lie on the face as that was cut. MoF4* moves an atom of the slab by 0.98 Å, so it doesn't simply lie on the face as that was cut. The top moves an atom of the slab by 1.03 Å, so it doesn't simply lie on the face as that was cut.", "rev-vdW-DF2": 0.93, "r²SCAN+rVV10": 1.28, "optB88-vdW": 0.89, "RPBE": 1.0}, {"member": "tetragonal MoSi₂(110)", "r²SCAN+rVV10": 1.33, "optB88-vdW": 1.14, "RPBE": 1.31}, {"member": "tetragonal MoSi₂(112)", "note": "Further bonds part past its top. SiF* moves distant atoms of the slab by up to 0.43 Å, so its energy may include a change of the face itself.", "r²SCAN+rVV10": 0.97, "optB88-vdW": 0.57, "RPBE": 0.65}]}]}